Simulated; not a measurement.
{"formula": "La2AuGa12", "space_group": "P4/nbm", "property": "orbital make-up of the electronic states", "method": {"name": "r²SCAN, with Löwdin's projections of the states", "program": "our DFT code", "known_error": "In our tests on 61 crystals, our DFT code and VASP agreed within 0.05 eV on a centre and 1 point on a share nine times in ten, but another choice of orbitals often changes a share by 10 to 60% of itself, and typically moves a centre by 0.1 eV, or by 0.3 for an early metal's d and 0.7 for a metal's p."}, "notes": ["Our DFT code projects the states on free atoms' orbitals, made orthogonal by Löwdin's method, and our own script averages over energy, so counts and shares are approximate.", "A shell's centre is the mean energy of the middle 80% of its filled states, over all its element's atoms, and its marks are the means around their 10% and 90% points. Its count includes its share of the bonds, so a formally empty shell has one too.", "Energies are from the Fermi level, and states are counted down to −12 eV, or −17 for La 5d, Ga 4s and Ga 4p. A shell may have gaps between its marks, so its centre is a mean and needn't be a level. Weight in a distant band can pull a mark far out, and the centre too.", "Densities of states are of both spins, and are converged to about 5%, except beside narrow peaks and in dips. Those at the Fermi level are averaged over about 0.1 eV, so beside a steep edge they take in its tail.", "The rest of the states lies in shells that aren't named, such as most elements' outer s, or in no orbital, as between the atoms. Most metals' empty p shells aren't projected on, so their neighbours' counts and shares take in part of that weight.", "The d shell of La is wide enough to take in part of the neighbours' states, so its weight in the filled states and at the Fermi level can be too high.", "The f shell of La is empty in the free atom, so its count is mixed in from other states, and its weight in the filled states and at the Fermi level depends much on the projection.", "These states are calculated without spin–orbit coupling, which would split Au 5d."], "caution": "The crystal's structure or ground state is in some doubt; see the notes after the results.", "structure": {"origin_choice": 2, "cell": {"a": 6.266, "c": 15.418}, "sites": [["La", "4h", 0.75, 0.25, 0.2489], ["Au", "2c", 0.75, 0.25, 0], ["Ga", "4g", 0.25, 0.25, 0.178], ["Ga", "4g", 0.25, 0.25, 0.3369], ["Ga", "8m", 0.0001, 0.9999, 0.0901], ["Ga", "8m", 0.0206, 0.9794, 0.5785]], "relaxed_in": "r²SCAN", "starting_structure": "a calculated one from the Alexandria database"}, "values": {"filled_shells": {"La 5d": {"electrons_per_atom": 2.1, "centre_eV": -2.79, "lower_mark_eV": -7.7, "upper_mark_eV": -0.5}, "La 4f": {"electrons_per_atom": 0.2, "centre_eV": -1.6, "lower_mark_eV": -4.9, "upper_mark_eV": -0.2}, "Au 5d": {"electrons_per_atom": 9.4, "centre_eV": -6.17, "lower_mark_eV": -7.5, "upper_mark_eV": -4.4}, "Ga 4s": {"electrons_per_atom": 1.0, "centre_eV": -6.79, "lower_mark_eV": -10.0, "upper_mark_eV": -2.4}, "Ga 4p": {"electrons_per_atom": 2.0, "centre_eV": -3.7, "lower_mark_eV": -8.5, "upper_mark_eV": -1.0}}, "states_at_the_fermi_level_per_eV_per_atom": 0.27, "mean_states_per_eV_per_atom_in_ranges_from_the_fermi_level": {"−1.5 to 0 eV": 0.32, "−0.3 to 0 eV": 0.27, "0 to 0.3 eV": 0.28, "0 to 1.5 eV": 0.44}, "shares_at_the_fermi_level_percent": {"Ga 4p": 49, "La 5d": 20, "Ga 4s": 18, "La 4f": 7, "Au 5d": 2, "the rest": 4}, "states_at_the_fermi_level_per_eV_per_atom_of_its_element": {"La 5d": 0.41, "La 4f": 0.14, "Au 5d": 0.069, "Ga 4s": 0.061, "Ga 4p": 0.17}}, "ground_state": {"method": "r²SCAN", "program": "our DFT code", "energy_above_hull_meV_per_atom": 17, "magnetic_order": "none"}, "notes_on_the_results": {"notes": ["Within 1.5 eV of the Fermi level the density of states, per eV and atom and averaged over about 0.1 eV, is highest (0.89) at the upper end of that range. Within 1.5 eV of the Fermi level it is lowest (0.24) at −0.50 eV.", "The remaining notes are on the crystal's structure and ground state.", "The crystal's relaxation moved far from the starting structure."]}, "run_times": {"this_property": ["Our DFT code, r²SCAN single point with density of states (30 atoms, 108 k-points, 605-point k-mesh for the density of states): 2.1 min on 16 vCPUs (Intel Xeon)."]}}